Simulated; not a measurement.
{"formula": "Ni8Rh2Zn", "space_group": "C2/m", "property": "magnetic ground state among collinear orders", "method": {"name": "r²SCAN", "program": "dft", "known_error": "On metals of V to Ni other than oxides and halides in our tests, it told rightly whether a magnet has a net moment or is an antiferromagnet in 82 of 96, made strong magnets' net moments 14% too large on average, and gave moments to 13 of 22 that have no magnetic order. Its competing phases and elements may have used any of our builds. Put on one zero, their energies agreed within 0.13 meV per atom in nine of ten, but about one magnetic run in fifty ended in another state."}, "notes": ["The moments are spins alone, and a site's is that within a sphere whose radius is about 0.4 of its atom's shortest bond.", "A label such as Ni1 counts that element's sites, in the structure's order.", "Moments that are too large can reverse the polarisation's sign, as they do in iron.", "In our tests r²SCAN made most magnetic metals' net moments too large, a few by over half. A weak moment can be several times too large, and even a large one may not be real."], "caution": "Some of these results are doubtful; see the notes after them.", "values": {"magnetic_order": "ferromagnetic", "kind_of_order_is_decided_in_this_method": true, "net_moment_μB_per_formula_unit": 7.05, "magnetisation_T": 0.65, "site_moments_μB": {"Ni1": 0.83, "Ni2": 0.8, "Ni3": 0.72, "Ni4": 0.73, "Rh": 0.77, "Zn": -0.04}, "spin_polarisation_at_fermi_level_percent": -62, "list_of_orders": [{"order": "parallel spins", "energy_meV_per_magnetic_atom": 0}, {"order": "spins opposed in all of the Ni1–Ni1 pairs at 2.44 Å, none of the Ni2–Rh pairs at 2.48 Å, all of the Ni1–Ni4 pairs at 2.49 Å, none of the Ni2–Ni2 pairs at 2.54 Å and none of the Ni1–Rh pairs at 2.60 Å", "energy_meV_per_magnetic_atom": 29}, {"order": "spins opposed in none of the Ni1–Ni1 pairs at 2.44 Å, all of the Ni2–Rh pairs at 2.48 Å, none of the Ni1–Ni4 pairs at 2.49 Å, all of the Ni2–Ni2 pairs at 2.54 Å and none of the Ni1–Rh pairs at 2.60 Å (0.2 to 0.8 μB on Ni and 0.6 μB on Rh)", "energy_meV_per_magnetic_atom": 37}]}, "structure": {"cell": {"a": 12.851, "b": 3.582, "c": 5.667, "beta": 105.63}, "sites": [["Ni", "4i", 0.0877, 0, 0.4554], ["Ni", "4i", 0.1804, 0, 0.9121], ["Ni", "4i", 0.3657, 0, 0.821], ["Ni", "4i", 0.4554, 0, 0.2764], ["Rh", "4i", 0.2741, 0, 0.3563], ["Zn", "2a", 0, 0, 0]], "relaxed_in": "r²SCAN", "starting_structure": "a calculated one from the Alexandria database"}, "ground_state": {"method": "r²SCAN", "program": "dft", "energy_above_hull_meV_per_atom": 49}, "notes_on_the_results": {"notes": ["By their coarse meshes of k-points, the list's energies can be several meV off.", "The polarisation is averaged over about 0.1 eV, and is negative since it favours the minority spin.", "This is the lowest state found from 46 collinear starts. The list's distances and energies, per Ni or Rh atom, are from rougher runs with fewer k-points, on the structure relaxed from parallel spins. With the two compared states relaxed and with the full k-points, the best other state lies 28 meV per Ni or Rh atom higher. The list leaves out further states, from +39 up.", "The ground state leaves out spin–orbit coupling, which is strong on Rh, and can change or remove the moments, and with them the order and any gap."]}}